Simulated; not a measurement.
{"formula": "C4H16B10", "space_group": "C2/c", "property": "relaxed structure and formation energy", "method": {"name": "r²SCAN+rVV10", "program": "dft", "known_error": "On molecular and organic crystals with hydrogen in our tests, none with a Hubbard U, it put 14 formation energies 0.1 eV per atom below their measured enthalpies, and made volumes 5% too small, on average. Its competing phases and elements may have used any of our builds. Put on one zero, their energies agreed within 0.13 meV per atom in nine of ten, but about one magnetic run in fifty ended in another state."}, "notes": ["The hull is built from a list of measured and predicted phases of these elements, in the same method. Most of those were relaxed by a learned potential and then loosely by DFT, which in a few left the potential's cell as it was.", "The formation energy leaves out zero-point energy, which matters with so much hydrogen.", "The cohesive energy is relative to free atoms, and not to free molecules.", "The groups are judged by their atoms' distances, and leave out bonds to metals.", "A label such as C1 counts that element's sites, in the structure's order.", "Our list of phases has no other structure of this formula, so none was compared.", "In a crystal of molecules, the gap in r²SCAN+rVV10 was typically 35 to 45% narrower than by G₀W₀ in our tests."], "structure": {"cell": {"a": 14.473, "b": 6.728, "c": 11.276, "beta": 113.63}, "sites": [["C", "8f", 0.0006, 0.0265, 0.3215], ["C", "8f", 0.2, 0.0691, 0.85], ["H", "8f", 0.0009, 0.1182, 0.8635], ["H", "8f", 0.0012, 0.4225, 0.8877], ["H", "8f", 0.1097, 0.193, 0.0886], ["H", "8f", 0.1134, 0.1934, 0.5236], ["H", "8f", 0.1867, 0.4381, 0.3443], ["H", "8f", 0.2025, 0.1531, 0.7685], ["H", "8f", 0.1931, 0.176, 0.9188], ["H", "8f", 0.2272, 0.4949, 0.6028], ["B", "8f", 0.0007, 0.4306, 0.3289], ["B", "8f", 0.0659, 0.2177, 0.1565], ["B", "8f", 0.0681, 0.2176, 0.4108], ["B", "8f", 0.1093, 0.3494, 0.305], ["B", "8f", 0.1116, 0.0854, 0.3059]], "relaxed_in": "r²SCAN+rVV10", "before_relaxation": {"source": "a measured one from the Crystallography Open Database", "space_group": "C2/c", "cell": {"a": 14.853, "b": 6.828, "c": 11.533, "beta": 114.22}, "sites": [["C", "8f", 0.0009, 0.026, 0.3204], ["C", "8f", 0.1975, 0.0652, 0.8493], ["H", "8f", 0.0016, 0.115, 0.8703], ["H", "8f", 0.0019, 0.4351, 0.8793], ["H", "8f", 0.1056, 0.2143, 0.0959], ["H", "8f", 0.1115, 0.2136, 0.5138], ["H", "8f", 0.1774, 0.4315, 0.34], ["H", "8f", 0.1924, 0.1465, 0.7768], ["H", "8f", 0.1944, 0.1489, 0.9166], ["H", "8f", 0.2396, 0.4943, 0.6183], ["B", "8f", 0.0011, 0.4254, 0.3277], ["B", "8f", 0.0641, 0.2165, 0.158], ["B", "8f", 0.0675, 0.2161, 0.4083], ["B", "8f", 0.1071, 0.3452, 0.3042], ["B", "8f", 0.1098, 0.0856, 0.3056]]}}, "values": {"formation_energy_eV_per_atom": -0.174, "energy_above_hull_meV_per_atom": 2, "cohesive_energy_eV_per_atom": 4.55, "band_gap_eV": 6.26, "gap_is_direct": true, "least_direct_gap_eV": 6.26, "density_g_per_cm3": 1.14, "volume_Å3_per_atom": 8.38, "magnetic_order": "none", "covalent_groups_of_non_metals_per_formula_unit": {"C4H16B10": 1}, "dimensions_of_bonding": 0, "is_polar": false, "nearest_neighbours_Å": {"C–H": 1.08, "H–B": 1.19, "C–B": 1.57}, "neighbours": {"C1": "1 H at 1.08 Å, 1 C at 1.61 Å and 4 B (2 at 1.68 and 2 at 1.73 Å)", "C2": "3 H at 1.09 Å and 1 B at 1.57 Å", "H1, H6, H7 and H8": "1 C at 1.08 to 1.09 Å", "H2, H3, H4 and H5": "1 B at 1.19 Å", "B1 and B4": "1 H at 1.19 Å and 5 B at 1.77 to 1.78 Å", "B2 and B3": "1 H at 1.19 Å, 1 C at 1.68 Å and 4 B at 1.77 to 1.78 Å", "B5": "3 C (1 at 1.57 and 2 at 1.73 Å) and 3 B at 1.78 Å"}, "lowest_mixture_of_other_formulas": [{"formula": "CH4", "space_group": "I-43m", "share_of_atoms": 0.5, "formation_energy_eV_per_atom": -0.258, "structure_is_from": "the Materials Project"}, {"formula": "B13C2", "space_group": "R-3m", "share_of_atoms": 0.25, "formation_energy_eV_per_atom": -0.093, "structure_is_from": "the Materials Project"}, {"formula": "B14H16", "space_group": "C2/c", "share_of_atoms": 0.25, "formation_energy_eV_per_atom": -0.097, "structure_is_by_analogy": true}], "energy_above_that_mixture_meV_per_atom": 2}, "measured": ["Measured at 173 K: a = 14.853 Å, b = 6.828 Å, c = 11.533 Å and β = 114.22° (Barberà et al., Inorganic Chemistry, 2008; COD 4305382). The relaxed volume is 5.7% smaller. In the measured cell, the relaxed fractional coordinates put every atom but H within 0.05 Å of its measured place, and every H within 0.22 Å. A measured place of H is often rough, above all where it was found with X-rays, which hardly see H and put it too near the atom that it is bonded to.", "Measured: volume 8.89 Å³/atom (173 K, diffraction)."], "notes_on_the_results": {"notes": ["DFT reaches this structure both by itself and after a learned potential has taken the relaxation's first steps. No distortion of lower symmetry was looked for, except any that an order of spins or orbitals brings, so the crystal may be unstable against one.", "Its volume ends 6% smaller than in the measured structure from which it began. The calculation leaves out thermal and zero-point expansion.", "Through their 1 C, B2 and B3 each share corners with 3 B (B–C–B 63 to 117°). Through its 3 C, B5 shares an edge with 1 B, and corners with 4 B (B–C–B 63 to 117°).", "The strongest bonds, judged by their lengths, form separate C₄H₁₆B₁₀ groups, and the shortest contact between those is H–H at 2.06 Å. Between atoms other than H it is C–B at 3.71 Å.", "The formation energy is relative to graphite, H₂ molecules and α-rhombohedral B.", "The relaxed crystal is itself among the listed phases, and the Materials Project or the COD lists a sample in its space group.", "No moments survive from a start with parallel spins.", "The band gap is direct, at the zone-boundary point k = (1, 0, 0). Here k is in the reciprocal axes of the conventional cell."]}, "run_times": {"relaxation_and_ground_state": ["The learned potential PET-MAD, first guess at the structure, which DFT may not use (60 atoms): 21 s on 4 vCPUs (AMD EPYC).", "r²SCAN+rVV10 single point, 2 runs (60 atoms, 24 k-points, spin-polarised): 12 to 13 s each on 16 vCPUs (AMD EPYC).", "r²SCAN+rVV10 relaxation, 4 runs (60 atoms): from 11 s (15 k-points, 6 steps) to 19 s (24 k-points, 12 steps) on 16 vCPUs (AMD EPYC), summing to 59 s.", "r²SCAN+rVV10 single point with band energies, 3 runs (60 atoms, 24 k-points): from 10 s (bands at 15 k-points) to 14 s (bands at 61 k-points) on 16 vCPUs, summing to 36 s.", "Together these used 33 vCPU-minutes."]}}